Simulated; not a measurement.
{"film": "amorphous In–Ga–Zn oxide (In:Ga:Zn = 1:3:6)", "defect": "one added H", "method": "Plane-wave PAW DFT in VASP 6.6.1, with the potentials In_d, Ga_d_GW, Zn, O and H, at 450 eV, in a periodic amorphous cell of about 72 metal atoms, made self-consistent at the one k-point (¼, ¼, ¼). Each run begins with a rough one in PBEsol, which in a charged cell gives a BRMIX warning, as it starts from neutral atoms. Every run is a single point at a structure that r²SCAN relaxed in our DFT code, in a cell that a learned potential had quenched. A defect's structure is a minimum from a search about one site. It needn't be the lowest there, nor its charge the stable one. The cell has one defect for about 100 O, and a uniform background cancels any charge. Its O are matched to the perfect film's by the least movement, which also names any vacant site, and a distance from the defect is from the nearest of that site and its H. r²SCAN and LAK are meta-GGAs, and HSE06 is a screened hybrid. A shift is a core electron's binding energy, as XPS sees it, less its element's mean in the perfect cell. An initial-state shift has no hole, and is that of the depth of r²SCAN's 1s level, for the metals too. A shift with the hole comes from the cost in total energy of taking an electron from one atom's O 1s, In 3d, Ga 2p or Zn 2p shell and out of the cell, while the valence electrons relax, without spin, and the atoms and the other core electrons are held. That cost less the 1s level's depth is set against its mean over eight O, or two atoms of that metal, drawn at random from the perfect cell, and the difference is added to the initial-state shift. A defect's cell is aligned with the perfect one on the levels of the half of the atoms that lie furthest from the defect. The atoms described are any hydroxyl's O, the nearest metal to any H on metal and, where electrons are trapped, the nearby metal or pair of metals whose spheres gain most s electrons in r²SCAN. Beside an H, those must also match the metals that hold the electrons in our DFT code. If that leaves no O or no metal, the most changed one is added, which is that within 4 Å whose 1s level the defect moves most, up or down. In, Ga and Zn count as bonded to O within 2.65, 2.35 and 2.5 Å, and to H within 2.45, 2.2 and 2.25, and H to O within 1.3.", "film's_making": "The film is modelled by 8 cubic, periodic and stoichiometric cells of 154 atoms, with no surface and no hydrogen of their own. A learned potential cooled each from a melt, at 10 K/ps from 1,900 to 700 K, at no pressure. r²SCAN relaxed the cells to zero pressure, though a cube keeps a shear stress of about 1 GPa, and aged them: it put a vacancy (neutral, and +2) or a proton at each O, or a hydride beside each metal atom, relaxed, undid that and relaxed again, and kept any form that was over 0.04 eV lower with no O–O or metal–metal bond. A wider search can still find lower ones. A sputtered or ALD film isn't made so, and its structure may differ.", "known_errors": "An initial-state shift can have the wrong sign beside a defect: in our first 450 or so defects, r²SCAN's hole added 0.4 to 1.0 eV at a hydroxyl, and took 0.3 to 1.0 eV from a metal with trapped electrons, 0.2 ± 0.1 from a hydride's metal and 0.1 ± 0.2 from an O beside a vacancy. Beside a charged defect that was alone, with no free carriers, the shifts would be roughly 0.2 eV higher for each positive charge and lower for each negative one, which can be 100% of them, and that isn't added. The few drawn atoms leave the zero of the shifts with a hole unsure by about 0.04 eV, or 8% of a shift of 0.5 eV. In five defects' cells, a cutoff of 600 eV or four k-points moved r²SCAN's shifts by at most 0.01 eV, or 2% of their mean size. Between gases, such shifts were within about 5% of those of PySCF with all electrons, though each metal had only two or three gases. No larger cell was tried, and no second code has repeated a film.", "lab_check": "Against hydroxyls' measured O 1s shifts in eight crystalline hydroxides and oxyhydroxides, r²SCAN's were 14% (0.16 eV) off on average, mostly too small, which passes our bar of 25%. LAK's and HSE06's were 12% off. In amorphous InGaZnO₄, ZnGa₂O₄ and ZnAl₂O₄, seven separations of O 1s from a metal's line, less the same in that metal's own oxide, were 92% (0.23 eV) off in r²SCAN, which misses that bar, though the sources themselves scatter by 0.1 to 0.3 eV. The shifts of metal–metal bonds in GaSe and InSe had the right sign and were 33% too small, but are too few for a test. No shift at a vacancy or a hydride was checked.", "series": "XPS shifts: added H atoms in amorphous In–Ga–Zn oxide (In:Ga:Zn = 1:3:6)", "cell": {"name": "cell 5, site 100", "atoms_with_no_defect": "In7 Ga21 Zn42 O84", "side_Å": 12.36, "film's_density_g/cm³": 5.44}, "charge": "−1", "hydrogen_is": "a hydroxyl", "atoms_within_4_Å_of_the_defect_or_described_below,_by_their_numbers_in_this_cell,_xyz_in_Å": "H 154: 0.00 0.00 0.00; O 108: 0.02 0.76 -0.64; O 141: -0.17 -1.33 0.79; Zn 66: 1.69 -1.50 0.24; Zn 57: -1.15 2.13 -0.02; Ga 19: -1.40 -2.18 -0.20; Zn 32: -1.57 0.30 -2.10; O 125: -2.51 -0.78 -0.80; O 72: 2.53 -0.47 -1.07; In 5: 1.71 1.16 -2.15; Zn 38: 0.11 -1.33 2.77; O 78: -0.10 0.97 -3.22; O 84: -1.73 2.31 1.83; O 95: 0.30 3.46 -0.13; O 120: -0.24 0.48 3.45; O 136: 1.91 -1.92 2.23; Zn 47: 3.50 0.77 0.07; O 100: -2.05 2.38 -1.83; In 1: 2.53 0.94 2.43; O 70: -0.88 -3.13 -1.68; O 88: -2.92 -0.44 2.18; Ga 21: -3.67 -0.23 0.52; Ga 25: -2.01 0.85 3.09; O 129: 1.86 -3.45 -0.17", "about_this_form": ["Its H is bonded as at charge +1, and metals nearby trap the two further electrons. Except in Ga-rich films with no In, such forms nearly always lie over their site's form at +1 in HSE06, even with the Fermi level at the conduction edge.", "The film doesn't go back once this defect is undone, so its changes include a lasting rearrangement."], "atoms": [{"line": "O 1s of atom 108", "is": "a hydroxyl's O", "neighbours_(and_how_many_O_each_metal_has)": "Zn at 1.90 Å (4 O), Zn at 2.21 Å (5 O), In at 2.30 Å (6 O); H at 0.997 Å", "from_the_defect_Å": 1.0, "in_the_perfect_film": "Ga at 1.89 Å (4 O), Zn at 1.93 Å (4 O), In at 2.07 Å (6 O)", "moved_from_there_Å": 2.75, "initial-state_shift_in_r²SCAN_eV": -0.35, "of_which_the_change_from_the_perfect_film_eV": -0.46, "shift_with_the_hole_eV": {"r²SCAN": 0.16, "LAK": 0.25, "HSE06": 0.13}}, {"line": "In 3d of atom 1", "is": "a metal with a share of the trapped electrons", "neighbours": "O at 2.14, 2.16 and 2.26 Å; nearest metal Zn at 2.56 Å", "from_the_defect_Å": 3.63, "in_the_perfect_film": "O at 2.05, 2.07, 2.14, 2.24, 2.33 and 2.60 Å; nearest metal Zn at 2.98 Å", "moved_from_there_Å": 0.68, "s_electrons_gained_in_r²SCAN": 0.21, "initial-state_shift_in_r²SCAN_eV": 0.32, "of_which_the_change_from_the_perfect_film_eV": -0.13, "shift_with_the_hole_eV": {"r²SCAN": -0.11, "LAK": -0.11, "HSE06": -0.16}}, {"line": "Zn 2p of atom 47", "is": "a metal with a share of the trapped electrons", "neighbours": "O at 1.94, 1.95 and 2.01 Å; nearest metal In at 2.56 Å", "from_the_defect_Å": 3.58, "in_the_perfect_film": "O at 1.88, 1.93, 1.95 and 2.00 Å; nearest metal In at 2.83 Å", "moved_from_there_Å": 0.47, "s_electrons_gained_in_r²SCAN": 0.05, "initial-state_shift_in_r²SCAN_eV": 0.36, "of_which_the_change_from_the_perfect_film_eV": 0.39, "shift_with_the_hole_eV": {"r²SCAN": -0.3, "LAK": -0.37, "HSE06": -0.37}}], "other_atoms_within_4_Å": {"columns": "the atom (and its neighbours), its distance from the defect in Å, its initial-state shift in r²SCAN, and the change in that from the perfect film, in eV", "rows": ["O 141 (GaZn2) 1.56 -0.56 -0.60", "Zn 66 (4 O) 2.27 -0.27 -0.15", "Zn 57 (4 O) 2.42 0.26 -0.44", "Ga 19 (4 O) 2.60 -0.52 -0.43", "Zn 32 (5 O, was 4 O) 2.64 -0.45 -0.48", "O 125 (Ga2Zn) 2.75 -0.10 -0.02", "O 72 (InZn2, was InGaZn2) 2.79 -0.93 -0.52", "In 5 (6 O, was 5 O) 2.98 0.04 -0.17", "Zn 38 (4 O) 3.08 -0.32 -0.45", "O 78 (InGaZn2) 3.36 -0.42 -0.57", "O 84 (GaZn3) 3.42 0.64 0.25", "O 95 (Ga2Zn) 3.48 0.21 -0.34", "O 120 (GaZn2, was InGaZn2) 3.49 -0.12 -0.53", "O 136 (Zn4, was InZn4) 3.51 -0.24 -0.64", "O 100 (GaZn3) 3.63 -0.15 0.05", "O 70 (GaZn3) 3.66 -0.07 -0.01", "O 88 (Ga2Zn) 3.67 -0.01 0.10", "Ga 21 (4 O) 3.72 0.02 -0.03", "Ga 25 (4 O) 3.79 -0.04 -0.11", "O 129 (Zn4) 3.93 -0.34 -0.13"]}, "initial-state_shifts_in_r²SCAN_of_the_cell's_83_O_other_than_a_hydroxyl's": {"mean_change_from_the_perfect_film_of_the_12_within_4_Å_eV": -0.24, "greatest_eV": {"here": 1.13, "at_the_same_sites_in_the_perfect_film": 1.12}, "number_over_+0.8_eV": {"here": 3, "at_the_same_sites_in_the_perfect_film": 2}}, "rough_addition_to_the_shifts_beside_the_defect_if_it_were_alone,_with_no_background_or_free_carriers,_as_a_point_charge_in_the_film's_calculated_static_permittivity_eV": -0.23, "mean_seconds_for_one_hole_on_16_vCPUs,_with_the_last_two_starting_from_r²SCAN's_orbitals": {"the start in PBEsol": 199, "r²SCAN": 275, "LAK": 389, "HSE06": 2287}, "run_times": ["r²SCAN ground state, with core levels and field gradients, in VASP, 2 runs (154 to 155 atoms): 477 to 549 s each on 16 vCPUs (AMD EPYC).", "single points with a core hole in r²SCAN, then LAK, then HSE06, in VASP, 3 runs (155 atoms): 2,123 to 3,994 s each on 16 vCPUs (AMD EPYC).", "LAK ground state, with core levels and field gradients, in VASP (155 atoms): 572 s on 16 vCPUs (AMD EPYC).", "HSE06 ground state, with core levels and field gradients, in VASP (155 atoms): 2,220 s on 16 vCPUs (AMD EPYC)."]}